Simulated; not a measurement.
{"formula": "TiPtGe", "space_group": "F-43m", "property": "point defect", "of": {"defect": "As on Ge's site"}, "method": {"name": "r²SCAN supercell at one k-point, searched from several starting structures in PBEsol, corrected for its size, and set against HSE06's band edges", "program": "VASP 6.6.1, with our DFT code for the band edges and the permittivity, and pydefect 0.10.1 for the correction", "known_error": "Twenty donors' levels were 0.15 eV from measured ones on average, but the seven deeper than 0.1 eV were 0.4 off and the worst 1.4; formation energies were 0.5 eV off for Schottky and Frenkel pairs, nearly all in halides, and a like calculation of neutral oxygen vacancies was 0.8 eV off."}, "notes": ["Charges from +1 to −1 were calculated, in a supercell of 48 atoms whose images lie 10.3 Å apart. There, at one mean-value k-point, away from Γ, VASP relaxed eight defect structures with PBEsol, and then, with r²SCAN, the best at each charge that the defect held. A relaxation stops, often at its first step in the second functional, once it is predicted to gain under 4 meV more in the first or 8 meV in the second, and that gain is counted. One that runs out of steps may have up to 50 meV left. The size correction (after Kumagai and Oba) uses a static permittivity of 22.", "Only the nearest neighbours are listed, so longer bonds may be left out.", "The remaining notes are on the crystal's structure and ground state.", "In an intermetallic compound, boride, carbide or silicide of a transition metal, the gap in r²SCAN can be too wide as well as too narrow.", "With spin–orbit coupling a gap in r²SCAN is usually too narrow, so it needn't be nearer the real one than the gap without."], "caution": "Some of these results are doubtful; see the notes after them.", "values": {"host_band_gap_eV": 1.63, "stable_charges": [1, 0], "further_charges_may_be_stable": true, "transition_levels": [{"charges": "+1/0", "above_valence_band_eV": 1.61, "below_conduction_band_eV": 0.02, "kind": "shallow donor"}], "formation_energy_with_fermi_level_at_valence_band_top_eV": {"+1": -0.68, "0": 0.93}, "formation_energy_with_fermi_level_in_mid_gap_eV": 0.13, "growth_for_these_energies": {"favours_the_defect": "most", "chemical_potentials_from_elements_at_0_K_eV": {"As": -0.54, "Ge": -0.64}, "in_equilibrium_with": ["solid PtAs₂ from the Materials Project", "solid TiAs from the Materials Project", "solid TiPt₃ from the Materials Project"]}}, "structure": {"cell": {"a": 5.948}, "sites": [["Ti", "4a", 0, 0, 0], ["Pt", "4c", 0.25, 0.25, 0.25], ["Ge", "4b", 0.5, 0.5, 0.5]], "relaxed_in": "r²SCAN", "starting_structure": "a calculated one from the Materials Project"}, "ground_state": {"method": "r²SCAN", "program": "our DFT code", "energy_above_hull_meV_per_atom": 0, "magnetic_order": "none"}, "notes_on_the_results": {"notes": ["Aligned by the mean electrostatic potential, HSE06's valence-band top lies 0.20 eV below r²SCAN's, and its conduction-band bottom 0.33 eV above r²SCAN's, whose gap is 1.09 eV with the supercell's settings. These values leave out spin–orbit coupling, which narrows the ground state's gap by 0.13 eV. Unless it is said below, a deep level stays put while those edges move, so its depth changes by that edge's shift.", "The level (+1/0) is shallow: no deeper state of its electron was found by a search that began in PBEsol, and a hydrogen-like model with a calculated band mass of 0.59 free-electron masses binds it by roughly 0.016 eV.", "At a charge of +1, it has 4 Pt at 2.57 Å and 6 Ti at 2.99 Å, where Ge had 4 Pt at 2.58 Å and 6 Ti at 2.97 Å.", "This method can miss carriers that trap themselves on low-spin Co in its oxides, so it may miss one on Pt here, and a shallow level may in truth be deep. At a charge of −1 the extra electrons spread widely from each of the search's usual starting structures that settled in PBEsol, whose conduction band lies too low. So four distorted starting structures were relaxed again at a k-point where that band lies 0.35 eV higher. None gave a settled structure with those electrons localised in the gap. A DX centre isn't ruled out.", "With the Fermi level less than 0.68 eV above the valence-band top its energy is below zero, so it would form until it had pushed the Fermi level back."]}, "run_times": {"this_property": ["Our DFT code, r²SCAN single point (3 atoms, 6×6×6 k-mesh): 4 s on 4 vCPUs (AMD EPYC).", "Our DFT code, HSE06 single point with band energies (3 atoms, 7×7×7 k-mesh, bands at 3 k-points): 24 s on 16 vCPUs (AMD EPYC).", "Our DFT code, r²SCAN single point with band energies (3 atoms, 7×7×7 k-mesh, bands at 4 k-points): 6 s on 4 vCPUs (AMD EPYC).", "Our DFT code, r²SCAN DFPT Γ-point phonons, permittivity and Born charges with their ground state (3 atoms, 7×7×7 k-mesh, further k-points of its own for the field's response): 13 s on 4 vCPUs (AMD EPYC).", "pydefect, finite-size charge corrections, 7 runs: 2 s each on 4 vCPUs (Intel Xeon), summing to 14 s.", "Its runs, timed or not, include those on the perfect crystal, and any on an element, but not those behind its hull of competing phases."]}}